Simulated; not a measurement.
{"series": "A free film of a compound in the phase monoclinic (P2₁/c) with (001) faces, 6 layers of cations thick, at its crystal's own lattice, with 2 × (O replaced by 2 F) on each face of the cell", "what_changes": "the compound", "about": "These values are gathered from the members' own records, and the series may have further members that aren't given here. A pair of members is compared in the methods that have both. The methods disagree on it if two put it in opposite orders, each by more than any stated margin, and it's otherwise too close to tell if one is within that margin. Signs are counted likewise. A percentage is null where the mean size is within the margin. Agreement between methods doesn't show that they're right.", "quantities": [{"quantity": "the mean surface energy of its two faces, against free HF and H2O at 0 K, in J/m²", "methods_and_checks": ["Single points, in VASP unless another code is named, on r²SCAN+rVV10 structures that the learned potential PET-MAD searched, at 0 K with static nuclei. One-shot HSE06 is HSE06's energy and levels on r²SCAN+rVV10's orbitals, without self-consistency. It hasn't been checked against measurements. A search with twice the effort, from another seed, found a lower form, by over 0.02 J/m², in 3 of 34 films with an ending or moved ions that keep their phase. The largest gain was 0.09 J/m², or 8% of their mean surface energy. The records give the forms so found, but a film with no such start may have missed as much."], "members": [{"member": "HfO2", "r²SCAN+rVV10": -0.94, "r²SCAN": -1.092, "PBEsol": -0.896, "LDA": -1.016, "one-shot HSE06": -0.96, "HSE06": -0.963}, {"member": "ZrO2", "r²SCAN+rVV10": -0.972, "r²SCAN": -1.098, "PBEsol": -0.912, "LDA": -1.038, "one-shot HSE06": -0.968, "HSE06": -0.974}, {"member": "Hf0.5Zr0.5O2", "r²SCAN+rVV10": -0.957, "r²SCAN": -1.098, "PBEsol": -0.908, "LDA": -1.031, "one-shot HSE06": -0.97, "HSE06": -0.974}], "agreement": {"margin": 0.02, "all methods": {"on_each_member's_sign": {"agree": 3, "disagree": 0}, "on_each_pair's_order": {"agree": 0, "disagree": 0, "too_close_to_tell": 3}}, "r²SCAN against r²SCAN+rVV10": {"on_each_member's_sign": {"agree": 3, "disagree": 0}, "on_each_pair's_order": {"agree": 0, "disagree": 0, "too_close_to_tell": 3}, "mean_difference": -0.14, "mean_absolute_difference_as_percent_of_the_mean_size": 14.6, "mean_absolute_difference_in_changes_between_members_as_percent_of_their_mean_size": 81.2}, "PBEsol against r²SCAN+rVV10": {"on_each_member's_sign": {"agree": 3, "disagree": 0}, "on_each_pair's_order": {"agree": 0, "disagree": 0, "too_close_to_tell": 3}, "mean_difference": 0.051, "mean_absolute_difference_as_percent_of_the_mean_size": 5.3, "mean_absolute_difference_in_changes_between_members_as_percent_of_their_mean_size": 50.0}, "LDA against r²SCAN+rVV10": {"on_each_member's_sign": {"agree": 3, "disagree": 0}, "on_each_pair's_order": {"agree": 1, "disagree": 0, "too_close_to_tell": 2}, "mean_difference": -0.072, "mean_absolute_difference_as_percent_of_the_mean_size": 7.5, "mean_absolute_difference_in_changes_between_members_as_percent_of_their_mean_size": 31.2}, "one-shot HSE06 against r²SCAN+rVV10": {"on_each_member's_sign": {"agree": 3, "disagree": 0}, "on_each_pair's_order": {"agree": 0, "disagree": 0, "too_close_to_tell": 3}, "mean_difference": -0.00967, "mean_absolute_difference_as_percent_of_the_mean_size": 1.3, "mean_absolute_difference_in_changes_between_members_as_percent_of_their_mean_size": 75.0}, "HSE06 against r²SCAN+rVV10": {"on_each_member's_sign": {"agree": 3, "disagree": 0}, "on_each_pair's_order": {"agree": 0, "disagree": 0, "too_close_to_tell": 3}, "mean_difference": -0.014, "mean_absolute_difference_as_percent_of_the_mean_size": 1.5, "mean_absolute_difference_in_changes_between_members_as_percent_of_their_mean_size": 65.6}}}, {"quantity": "the film's energy over the compound's usual crystal, against free HF and H2O at 0 K, in meV per cation", "methods_and_checks": ["Single points, in VASP unless another code is named, on r²SCAN+rVV10 structures that the learned potential PET-MAD searched, at 0 K with static nuclei. One-shot HSE06 is HSE06's energy and levels on r²SCAN+rVV10's orbitals, without self-consistency. It hasn't been checked against measurements. A search with twice the effort, from another seed, found a lower form, by over 0.02 J/m², in 3 of 34 films with an ending or moved ions that keep their phase. The largest gain was 0.09 J/m², or 8% of their mean surface energy. The records give the forms so found, but a film with no such start may have missed as much."], "members": [{"member": "HfO2", "r²SCAN+rVV10": -257.8, "r²SCAN": -299.6, "PBEsol": -245.6, "LDA": -278.6, "one-shot HSE06": -263.1, "HSE06": -264.2}, {"member": "ZrO2", "r²SCAN+rVV10": -271.3, "r²SCAN": -306.6, "PBEsol": -254.8, "LDA": -289.9, "one-shot HSE06": -270.5, "HSE06": -271.9}, {"member": "Hf0.5Zr0.5O2", "r²SCAN+rVV10": -264.4, "r²SCAN": -303.5, "PBEsol": -251.1, "LDA": -285.1, "one-shot HSE06": -268.3, "HSE06": -269.6}], "agreement": {"margin": 3.0, "all methods": {"on_each_member's_sign": {"agree": 3, "disagree": 0}, "on_each_pair's_order": {"agree": 2, "disagree": 0, "too_close_to_tell": 1}}, "r²SCAN against r²SCAN+rVV10": {"on_each_member's_sign": {"agree": 3, "disagree": 0}, "on_each_pair's_order": {"agree": 3, "disagree": 0}, "mean_difference": -38.7, "mean_absolute_difference_as_percent_of_the_mean_size": 14.6, "mean_absolute_difference_in_changes_between_members_as_percent_of_their_mean_size": 48.1}, "PBEsol against r²SCAN+rVV10": {"on_each_member's_sign": {"agree": 3, "disagree": 0}, "on_each_pair's_order": {"agree": 3, "disagree": 0}, "mean_difference": 14.0, "mean_absolute_difference_as_percent_of_the_mean_size": 5.3, "mean_absolute_difference_in_changes_between_members_as_percent_of_their_mean_size": 31.9}, "LDA against r²SCAN+rVV10": {"on_each_member's_sign": {"agree": 3, "disagree": 0}, "on_each_pair's_order": {"agree": 3, "disagree": 0}, "mean_difference": -20.0, "mean_absolute_difference_as_percent_of_the_mean_size": 7.6, "mean_absolute_difference_in_changes_between_members_as_percent_of_their_mean_size": 16.3}, "one-shot HSE06 against r²SCAN+rVV10": {"on_each_member's_sign": {"agree": 3, "disagree": 0}, "on_each_pair's_order": {"agree": 2, "disagree": 0, "too_close_to_tell": 1}, "mean_difference": -2.8, "mean_absolute_difference_as_percent_of_the_mean_size": 1.3, "mean_absolute_difference_in_changes_between_members_as_percent_of_their_mean_size": 45.2}, "HSE06 against r²SCAN+rVV10": {"on_each_member's_sign": {"agree": 3, "disagree": 0}, "on_each_pair's_order": {"agree": 2, "disagree": 0, "too_close_to_tell": 1}, "mean_difference": -4.07, "mean_absolute_difference_as_percent_of_the_mean_size": 1.5, "mean_absolute_difference_in_changes_between_members_as_percent_of_their_mean_size": 43.0}}}, {"quantity": "the film's gap, in eV", "methods_and_checks": ["Single points, in VASP unless another code is named, on r²SCAN+rVV10 structures that the learned potential PET-MAD searched, at 0 K with static nuclei. One-shot HSE06 is HSE06's energy and levels on r²SCAN+rVV10's orbitals, without self-consistency. The crystals' ionisation energies in HSE06, one-shot or self-consistent, against 9 from photoemission on oxides and GaN: 7% off on average (our mark is 10%), and 3 are too large in size; the changes between them are 71% off (mark 50%), and 24 of 27 go the right way. This missed our marks. A search with twice the effort, from another seed, found a lower form, by over 0.02 J/m², in 3 of 34 films with an ending or moved ions that keep their phase. The largest gain was 0.09 J/m², or 8% of their mean surface energy. The records give the forms so found, but a film with no such start may have missed as much. One-shot gaps are wider than self-consistent ones by 10% in TiO2, 32% in CeO2, and within 5% of them in our other compounds that had both."], "members": [{"member": "HfO2", "r²SCAN+rVV10": 4.69, "one-shot HSE06": 5.9, "HSE06": 5.81}, {"member": "ZrO2", "r²SCAN+rVV10": 4.3, "one-shot HSE06": 5.5, "HSE06": 5.41}, {"member": "Hf0.5Zr0.5O2", "r²SCAN+rVV10": 4.42, "one-shot HSE06": 5.63, "HSE06": 5.53}], "agreement": {"margin": 0.05, "all methods": {"on_each_member's_sign": {"agree": 3, "disagree": 0}, "on_each_pair's_order": {"agree": 3, "disagree": 0}}, "one-shot HSE06 against r²SCAN+rVV10": {"on_each_member's_sign": {"agree": 3, "disagree": 0}, "on_each_pair's_order": {"agree": 3, "disagree": 0}, "mean_difference": 1.21, "mean_absolute_difference_as_percent_of_the_mean_size": 27.0, "mean_absolute_difference_in_changes_between_members_as_percent_of_their_mean_size": 2.6}, "HSE06 against r²SCAN+rVV10": {"on_each_member's_sign": {"agree": 3, "disagree": 0}, "on_each_pair's_order": {"agree": 3, "disagree": 0}, "mean_difference": 1.11, "mean_absolute_difference_as_percent_of_the_mean_size": 24.9, "mean_absolute_difference_in_changes_between_members_as_percent_of_their_mean_size": 2.6}}}, {"quantity": "the crystal's ionisation energy through the film's faces, as their mean, in eV", "methods_and_checks": ["Single points, in VASP unless another code is named, on r²SCAN+rVV10 structures that the learned potential PET-MAD searched, at 0 K with static nuclei. One-shot HSE06 is HSE06's energy and levels on r²SCAN+rVV10's orbitals, without self-consistency. The crystals' ionisation energies in HSE06, one-shot or self-consistent, against 9 from photoemission on oxides and GaN: 7% off on average (our mark is 10%), and 3 are too large in size; the changes between them are 71% off (mark 50%), and 24 of 27 go the right way. This missed our marks. A search with twice the effort, from another seed, found a lower form, by over 0.02 J/m², in 3 of 34 films with an ending or moved ions that keep their phase. The largest gain was 0.09 J/m², or 8% of their mean surface energy. The records give the forms so found, but a film with no such start may have missed as much. One-shot gaps are wider than self-consistent ones by 10% in TiO2, 32% in CeO2, and within 5% of them in our other compounds that had both."], "members": [{"member": "HfO2", "r²SCAN+rVV10": 9.49, "one-shot HSE06": 10.23, "HSE06": 10.34}, {"member": "ZrO2", "r²SCAN+rVV10": 9.33, "one-shot HSE06": 10.06, "HSE06": 10.17}, {"member": "Hf0.5Zr0.5O2", "r²SCAN+rVV10": 9.42, "one-shot HSE06": 10.16, "HSE06": 10.27}], "agreement": {"margin": 0.05, "all methods": {"on_each_member's_sign": {"agree": 3, "disagree": 0}, "on_each_pair's_order": {"agree": 3, "disagree": 0}}, "one-shot HSE06 against r²SCAN+rVV10": {"on_each_member's_sign": {"agree": 3, "disagree": 0}, "on_each_pair's_order": {"agree": 3, "disagree": 0}, "mean_difference": 0.737, "mean_absolute_difference_as_percent_of_the_mean_size": 7.8, "mean_absolute_difference_in_changes_between_members_as_percent_of_their_mean_size": 6.2}, "HSE06 against r²SCAN+rVV10": {"on_each_member's_sign": {"agree": 3, "disagree": 0}, "on_each_pair's_order": {"agree": 3, "disagree": 0}, "mean_difference": 0.847, "mean_absolute_difference_as_percent_of_the_mean_size": 9.0, "mean_absolute_difference_in_changes_between_members_as_percent_of_their_mean_size": 6.2}}}, {"quantity": "the energy of the change from the bare film, against free HF and H2O at 0 K, in eV for each (O replaced by 2 F)", "methods_and_checks": ["Single points, in VASP unless another code is named, on r²SCAN+rVV10 structures that the learned potential PET-MAD searched, at 0 K with static nuclei. One-shot HSE06 is HSE06's energy and levels on r²SCAN+rVV10's orbitals, without self-consistency. It hasn't been checked against measurements. A search with twice the effort, from another seed, found a lower form, by over 0.02 J/m², in 3 of 34 films with an ending or moved ions that keep their phase. The largest gain was 0.09 J/m², or 8% of their mean surface energy. The records give the forms so found, but a film with no such start may have missed as much."], "members": [{"member": "HfO2", "r²SCAN+rVV10": -2.446, "r²SCAN": -2.353, "PBEsol": -2.135, "LDA": -2.471, "one-shot HSE06": -2.119, "HSE06": -2.119}, {"member": "ZrO2", "r²SCAN+rVV10": -2.343, "r²SCAN": -2.243, "PBEsol": -2.06, "LDA": -2.411, "one-shot HSE06": -2.048, "HSE06": -2.053}, {"member": "Hf0.5Zr0.5O2", "r²SCAN+rVV10": -2.392, "r²SCAN": -2.298, "PBEsol": -2.098, "LDA": -2.438, "one-shot HSE06": -2.086, "HSE06": -2.088}], "agreement": {"margin": 0.03, "all methods": {"on_each_member's_sign": {"agree": 3, "disagree": 0}, "on_each_pair's_order": {"agree": 2, "disagree": 0, "too_close_to_tell": 1}}, "r²SCAN against r²SCAN+rVV10": {"on_each_member's_sign": {"agree": 3, "disagree": 0}, "on_each_pair's_order": {"agree": 3, "disagree": 0}, "mean_difference": 0.0957, "mean_absolute_difference_as_percent_of_the_mean_size": 4.0, "mean_absolute_difference_in_changes_between_members_as_percent_of_their_mean_size": 6.8}, "PBEsol against r²SCAN+rVV10": {"on_each_member's_sign": {"agree": 3, "disagree": 0}, "on_each_pair's_order": {"agree": 3, "disagree": 0}, "mean_difference": 0.296, "mean_absolute_difference_as_percent_of_the_mean_size": 12.4, "mean_absolute_difference_in_changes_between_members_as_percent_of_their_mean_size": 27.2}, "LDA against r²SCAN+rVV10": {"on_each_member's_sign": {"agree": 3, "disagree": 0}, "on_each_pair's_order": {"agree": 2, "disagree": 0, "too_close_to_tell": 1}, "mean_difference": -0.0463, "mean_absolute_difference_as_percent_of_the_mean_size": 1.9, "mean_absolute_difference_in_changes_between_members_as_percent_of_their_mean_size": 41.7}, "one-shot HSE06 against r²SCAN+rVV10": {"on_each_member's_sign": {"agree": 3, "disagree": 0}, "on_each_pair's_order": {"agree": 3, "disagree": 0}, "mean_difference": 0.309, "mean_absolute_difference_as_percent_of_the_mean_size": 12.9, "mean_absolute_difference_in_changes_between_members_as_percent_of_their_mean_size": 31.1}, "HSE06 against r²SCAN+rVV10": {"on_each_member's_sign": {"agree": 3, "disagree": 0}, "on_each_pair's_order": {"agree": 3, "disagree": 0}, "mean_difference": 0.307, "mean_absolute_difference_as_percent_of_the_mean_size": 12.8, "mean_absolute_difference_in_changes_between_members_as_percent_of_their_mean_size": 35.9}}}, {"quantity": "the mean surface stress, in N/m", "methods_and_checks": ["Single points, in VASP unless another code is named, on r²SCAN+rVV10 structures that the learned potential PET-MAD searched, at 0 K with static nuclei. One-shot HSE06 is HSE06's energy and levels on r²SCAN+rVV10's orbitals, without self-consistency. It hasn't been checked against measurements. A search with twice the effort, from another seed, found a lower form, by over 0.02 J/m², in 3 of 34 films with an ending or moved ions that keep their phase. The largest gain was 0.09 J/m², or 8% of their mean surface energy. The records give the forms so found, but a film with no such start may have missed as much."], "members": [{"member": "HfO2", "r²SCAN+rVV10": -0.49}, {"member": "ZrO2", "r²SCAN+rVV10": -0.38}, {"member": "Hf0.5Zr0.5O2", "r²SCAN+rVV10": -0.6}]}]}